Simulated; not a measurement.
{"formula": "Ba2Ag7In", "space_group": "P-4m2", "property": "electric field gradients and quadrupole couplings", "method": {"name": "r²SCAN", "program": "dft", "known_error": "In our tests on 74 crystals, 83 quadrupole couplings of various elements lay typically 10% from the measured ones, and within 25% four times in five, though small ones can be far off."}, "notes": ["The gradients are for atoms at rest. Vzz is the tensor's principal value of largest size. A coupling is the size of eQVzz/h, for the isotope's tabulated quadrupole moment Q (Stone, IAEA, INDC(NDS)-0833, 2021). A site's number counts its element's sites in the structure's order.", "Spin–orbit coupling is left out, which can move the gradients at and beside In. In our tests it moved some heavy elements' by next to nothing, and Bi's in Bi₂Se₃ by over half."], "caution": "Some of these results are doubtful; see the notes after them.", "values": {"sites": {"Ba": {"Vzz_1e21_V_per_m2": -3.17, "asymmetry": 0.24, "isotope": "137Ba", "quadrupole_coupling_size_MHz": 18.1, "highest_NQR_line_MHz": 9.12}, "Ag1": {"Vzz_1e21_V_per_m2": 4.69, "asymmetry": 0.0}, "Ag2": {"Vzz_1e21_V_per_m2": 5.29, "asymmetry": 0.0}, "Ag3": {"Vzz_1e21_V_per_m2": 4.89, "asymmetry": 0.0}, "Ag4": {"Vzz_1e21_V_per_m2": 4.76, "asymmetry": 0.85}, "Ag5": {"Vzz_1e21_V_per_m2": -6.04, "asymmetry": 0.16}, "In": {"Vzz_1e21_V_per_m2": -7.28, "asymmetry": 0.0, "Vzz_axis": "along c", "isotope": "115In", "quadrupole_coupling_size_MHz": 136, "highest_NQR_line_MHz": 22.6}}}, "structure": {"cell": {"a": 4.692, "c": 11.551}, "sites": [["Ba", "2g", 0, 0.5, 0.2415], ["Ag", "1a", 0, 0, 0], ["Ag", "1b", 0.5, 0.5, 0], ["Ag", "1c", 0.5, 0.5, 0.5], ["Ag", "2g", 0, 0.5, 0.634], ["Ag", "2g", 0, 0.5, 0.8709], ["In", "1d", 0, 0, 0.5]], "relaxed_in": "r²SCAN", "starting_structure": "a calculated one from the Alexandria database"}, "ground_state": {"method": "r²SCAN", "program": "dft", "energy_above_hull_meV_per_atom": 45, "magnetic_order": "none"}, "notes_on_the_results": {"notes": ["By Löwdin's projections, In's p orbital along the axis of Vzz holds 0.88 electrons, and the two across it 0.78 each on average. These counts move charge from anions to cations, so they compare only between sites with like neighbours, and to about 0.03 electron. In our tests an imbalance of under 0.2 electron followed the gradient poorly.", "At Ba, Ag1, Ag2, Ag3, Ag4 and Ag5, a coarser mesh of k-points may change the gradient by up to a quarter, or by 0.04 × 10²¹ V/m² where it is small.", "Where the asymmetry is near 1, Vzz's sign and axis say little."]}, "run_times": {"this_property": ["r²SCAN single point with electric field gradients, 2 runs (10 atoms): 22 s (726 k-points) and 35 s (1,568 k-points) on 16 vCPUs (AMD EPYC).", "r²SCAN single point (10 atoms, 384 k-points): 55 s on 4 vCPUs (AMD EPYC).", "Together these used 19 vCPU-minutes."]}}